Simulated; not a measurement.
{"material": "amorphous Hf₄₆Al₂₉Ta₂₅ oxide", "nominal_atomic_percent": {"Al": 9.73, "Hf": 15.44, "O": 66.44, "Ta": 8.39}, "how_its_cells_were_made": "The learned potential PET-MAD-S 1.6 cooled 6 melts of about 99 atoms (starting temperature 3900 to 4500 K) at 87 to 99 K/ps, with its pressure corrected to DFT's, to 45% of their starting temperature, and then to 300 K in a few ps. VASP, in r²SCAN+rVV10 without spin, then relaxed each glass's atoms and volume at 0 K. Springs kept the hot anions from pairing. So fast a quench leaves more disorder than a real glass has, and the composition may really crystallise or unmix.", "cell": "Number 5 of 6. One cell's values scatter about the glass's.", "atoms_in_the_cell": {"Al": 9, "Hf": 15, "O": 66, "Ta": 9}, "structure": {"method": "A learned potential's quench, last relaxed in r²SCAN+rVV10 by our DFT code.", "cubic_cell_side_angstrom": 10.699, "positions_angstrom": {"Al": [[7.78, 9.54, 2.55], [5.33, 0.06, 1.39], [0.34, 6.59, 2.69], [2.05, 4.1, 2.62], [9.81, 1.29, 2.86], [3.93, 3.01, 0.06], [3.51, 8.75, 0.25], [6.61, 4.23, 10.69], [4.1, 7.01, 6.69]], "Hf": [[3.04, 9.86, 6.32], [9.6, 5.81, 10.15], [7.78, 3.1, 7.86], [3.0, 3.03, 5.69], [1.92, 7.32, 8.92], [10.29, 3.67, 4.94], [3.23, 0.53, 9.26], [5.27, 5.23, 4.87], [0.66, 3.91, 8.21], [8.49, 4.84, 2.57], [7.84, 1.25, 5.12], [4.57, 8.2, 3.07], [4.48, 4.5, 8.13], [8.99, 8.6, 7.98], [1.56, 9.51, 3.36]], "O": [[3.5, 5.88, 5.42], [5.71, 7.48, 4.65], [4.9, 3.53, 6.35], [4.43, 10.3, 10.67], [0.21, 7.88, 7.79], [6.85, 0.61, 0.77], [2.88, 9.06, 9.24], [5.75, 5.66, 0.4], [6.71, 10.23, 5.34], [8.52, 3.13, 5.96], [9.42, 7.67, 5.93], [9.23, 3.06, 3.11], [6.95, 1.32, 7.04], [4.39, 6.17, 2.91], [8.56, 7.11, 9.19], [9.71, 6.17, 1.49], [7.21, 10.02, 8.82], [0.72, 0.49, 2.58], [4.42, 0.23, 7.56], [9.33, 4.29, 8.53], [0.61, 2.42, 9.55], [4.8, 7.8, 1.06], [6.4, 4.07, 8.92], [0.36, 5.27, 6.37], [1.56, 3.59, 4.27], [7.26, 8.37, 6.91], [3.37, 9.26, 4.42], [2.95, 9.15, 1.96], [8.31, 1.88, 9.31], [9.66, 9.89, 9.48], [4.71, 8.71, 6.78], [2.75, 7.09, 0.07], [1.79, 5.74, 2.16], [0.98, 9.85, 5.36], [6.01, 9.55, 2.52], [5.59, 5.92, 6.82], [0.25, 8.43, 2.19], [4.17, 3.59, 4.06], [6.52, 2.1, 4.0], [8.47, 0.23, 3.34], [7.58, 5.64, 4.78], [4.52, 1.2, 2.39], [3.53, 6.33, 8.23], [3.64, 4.62, 10.11], [2.57, 3.85, 7.49], [2.77, 1.67, 0.32], [8.26, 4.46, 0.51], [0.47, 2.61, 6.61], [4.15, 2.33, 9.09], [2.67, 1.12, 5.57], [6.51, 4.43, 2.82], [10.1, 5.41, 3.83], [9.66, 1.09, 0.89], [1.23, 10.42, 0.06], [0.8, 5.51, 9.36], [1.07, 7.49, 4.2], [8.16, 8.12, 3.51], [2.3, 7.86, 6.69], [9.46, 10.6, 6.87], [5.65, 2.93, 0.71], [3.6, 3.85, 1.72], [8.61, 9.37, 0.99], [0.89, 3.12, 1.68], [1.67, 0.22, 7.76], [0.22, 7.69, 10.33], [10.13, 1.47, 4.72]], "Ta": [[6.17, 10.11, 7.13], [7.56, 7.45, 5.12], [0.56, 7.1, 5.98], [10.52, 9.23, 0.48], [8.18, 0.31, 10.25], [4.01, 5.91, 0.98], [0.86, 1.67, 0.55], [0.36, 0.64, 6.37], [5.31, 2.85, 2.74]]}}, "density": {"method": "The volume that VASP's r²SCAN+rVV10 gave after the learned potential's quench.", "known_error": "It was 4% from the measured density (root mean square) in 45 oxide glasses and dense films.", "g_per_cm3": 7.6}, "thermal_conductivity": {"method": "Calculated by the harmonic theory of Allen and Feldman, in r²SCAN+rVV10 without spin, by our plane-wave PAW DFT code. That relaxed the cell's atoms again at its volume, to 0.003 eV/Å, and found its force constants by perturbation theory, at 500 eV and Γ. They were interpolated to 4×4×4 wavevectors, with the long-ranged forces of the Born charges. A mode's diffusivity sums its couplings to the others by the heat flux, and we gave that sum's delta function a Gaussian's standard deviation of 1.2 meV, which is four spacings of the lower half of the modes. The modes have Bose–Einstein statistics, and the structure is frozen at every temperature. Anharmonicity, the long free paths of sound waves, any electrons' heat and a film's interfaces are left out.", "known_error": "It usually reads low, and it failed its check on films. For about 55 bulk oxide glasses at room temperature, it gave a median 0.8 of the measured value, and 0.65 to 1.1 for eight in ten. About a quarter of those were measured as diffusivities, which we multiplied by our own heat capacities. For 19 oxide and nitride films the median was 0.8 too, but that range was 0.5 to 1.6, and it predicted the changes between one laboratory's films no better than assuming none. In–Zn and In–Ga–Zn oxides read 0.45 to 0.75, and no oxide of Hf or Zr could be checked. Other temperatures are nearly unchecked, and the cold values can be much lower still, as Si₃N₄'s was at 100 K.", "cautions": ["Some of these results are doubtful; see the notes after them."], "at_300_k_w_per_m_k": 0.782, "along_x_y_and_z_at_300_k_w_per_m_k": [0.742, 0.768, 0.835], "by_temperature_w_per_m_k": {"100 K": 0.368, "150 K": 0.514, "200 K": 0.629, "250 K": 0.716, "300 K": 0.782, "400 K": 0.868, "500 K": 0.917, "600 K": 0.948}, "notes_on_the_results": {"cautions": ["In this cell, some interpolated modes away from Γ are imaginary, and are left out."]}}, "dielectric_response": {"method": "Perturbation theory in r²SCAN+rVV10 by our DFT code, on a shifted 2×2×2 mesh, with the ions' part from the harmonic modes at Γ. One soft mode can dominate that part in a cell.", "known_error": "These weren't themselves checked against measurements. In 356 oxide cells both constants were a median 2% above those of a method in VASP, whose static constant erred by about 25% against measured oxides. That one was 1.6 to 1.8 times too high for five of nine films with much La or Zr, and only 0.4 to 0.6 of the four highest measured constants, those of Nb₂O₅, SrTa₂O₆, LaLuO₃ and a bismuth borate.", "electronic_dielectric_constant": 3.98, "static_dielectric_constant": 15.1, "mean_born_charges_e": {"Al": 3.06, "Hf": 4.94, "O": -2.31, "Ta": 5.64}}, "run_times": ["r²SCAN+rVV10 relaxation, perturbation theory with a field and Allen–Feldman sums in our DFT code (99 atoms): 598 s on 16 vCPUs (AMD EPYC)."]}